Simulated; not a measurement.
{"formula": "La4MnOSe6", "space_group": "P6_3mc", "property": "magnetic ground state among collinear orders", "method": {"name": "r²SCAN", "program": "dft", "known_error": "On insulators without a U in our tests, it told rightly whether a magnet has a net moment or is an antiferromagnet in 124 of 135, missed measured ordered moments by 0.4 μB on average, and gave an order to 9 of 22 that really have none. Its competing phases and elements may have used one too. Put on one zero, their energies agreed within 0.13 meV per atom in nine of ten, but about one magnetic run in fifty ended in another state."}, "notes": ["The moments are spins alone, and a site's is that within a sphere whose radius is about 0.4 of its atom's shortest bond."], "caution": "Some of these results are doubtful; see the notes after them.", "structure": {"cell": {"a": 9.814, "c": 7.114}, "sites": [["La", "2b", "1/3", "2/3", 0], ["La", "6c", 0.1999, 0.8001, 0.4524], ["Mn", "2a", 0, 0, 0.2789], ["O", "2b", "1/3", "2/3", 0.3362], ["Se", "6c", 0.1247, 0.8753, 0.0552], ["Se", "6c", 0.47, 0.53, 0.7373]], "relaxed_in": "r²SCAN", "starting_structure": "a measured one from the Crystallography Open Database"}, "values": {"magnetic_order": "antiferromagnetic", "kind_of_order_is_decided_in_this_method": true, "net_moment_μB_per_formula_unit": 0.0, "site_moments_μB": {"Mn": [4.35, -4.35]}, "list_of_orders": [{"order": "the ground state's order (spins opposed in all of the Mn–Mn pairs at 3.56 Å and none at 9.81 Å)", "energy_meV_per_magnetic_atom": -23}, {"order": "spins opposed in all of the Mn–Mn pairs at 3.56 Å and 2/3 at 9.81 Å", "energy_meV_per_magnetic_atom": -23}, {"order": "spins opposed in half of the Mn–Mn pairs at 3.56 Å and none at 9.81 Å", "energy_meV_per_magnetic_atom": -13.0}, {"order": "spins opposed in half of the Mn–Mn pairs at 3.56 Å and 2/3 at 9.81 Å", "energy_meV_per_magnetic_atom": -12.7}, {"order": "parallel spins", "energy_meV_per_magnetic_atom": 0}]}, "ground_state": {"method": "r²SCAN", "program": "dft", "energy_above_hull_meV_per_atom": 5}, "notes_on_the_results": {"notes": ["By their coarse meshes of k-points, the list's energies can be several meV off.", "Spins are opposed in all of the Mn–Mn pairs at 3.56 Å. The spins form alternating (001) layers, 3.6 Å apart.", "This is the lowest state found from six collinear starts. The list's distances and energies, per Mn, are from rougher runs with fewer k-points, on the structure relaxed from parallel spins. With the full k-points, and relaxed only where that promised a gain, this state lies 23 meV per Mn below parallel spins. Relaxing this order promised next to no gain, so its structure is the one to which the parallel start relaxed. The list leaves out further states, from −0.5 up.", "Without a U, the gap in r²SCAN of a compound with moments on an open d shell can be several times too narrow."]}}